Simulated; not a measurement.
{"property": "hyperfine couplings of a paramagnetic defect, as ESR and ENDOR would see them", "host": "diamond", "formula": "C", "defect": "Mg on a site of C", "symbol": "Mg_C", "charge": 0, "spin_S": "1", "method": "Every coupling is calculated by DFT, and not measured, in the plane-wave PAW program VASP 6.6.1 (a patched build), with the tensors as in Szász, Hornos, Marsman and Gali (Phys. Rev. B 88, 075202). Each is under its method's name: the screened hybrid HSE06; DD-PBE0, an unscreened hybrid with a share of 1/ε∞ = 0.173 of exact exchange (with ε∞ from r²SCAN in our DFT code); the meta-GGA r²SCAN; or the GGA PBEsol. With less exact exchange a trapped carrier tends to spread further. The cell has 216 sites, on r²SCAN's lattice from our DFT code, with the Γ point alone, a cutoff of 405 eV and the PAW files C and Mg_pv. The starting structure and the spin came from an earlier search over sites, shapes and spins, in r²SCAN and HSE06 in our DFT code. That state was first relaxed more tightly in HSE06 in that program. HSE06 relaxed it at that spin, aiming at forces under 0.05 eV/Å. Each method was then made self-consistent at that one structure and spin, from HSE06's orbitals. The contact term includes VASP's perturbative term for the core's polarisation at C, which VASP finds with a GGA's potential in every method. It leaves out the frozen core's polarisation at Mg. The calculation is scalar-relativistic, with no spin–orbit coupling, and so has no g shift and no orbital term. It has no vibrations either. Nuclear spins, moments and abundances are from EasySpin's table, after Stone (IAEA INDC(NDS)-0658 and 0650).", "lab_check": "For nuclei other than transition-metal guests' own, the method passed its check against 73 measured couplings of 45 centres: HSE06's median error in a coupling's size was 7%, with 65 within 30%. DD-PBE0's was 7%, r²SCAN's 10% and PBEsol's 19%. HSE06's median error in 16 measured quadrupole couplings' sizes was 8%, and 58 of 71 centres had the point group of their source's model. Signs weren't checked, and many of the measured values were read from abstracts or from others' tables. Another 8 measured centres have no finished calculation.", "known_error": "In tests in HSE06 on a few centres, the largest coupling of the atom with the most spin changed by up to 7% in a cell twice as large (5 centres, in SiC, AlN, Si₃N₄ and HfO₂), by up to 3% with a higher cutoff and finer grids (9 centres), and by under 1% when relaxed further (10). In the first two of those tests, weaker couplings changed by up to 11% and 6%. All of those were at the Γ point. For five more centres in smaller cells of InGaZnO₄, In₂O₃ and ZnO, three of them at a mean-value point, the higher cutoff and finer grids changed none by over 4%. In narrower gaps the spin reaches further, and the errors are larger: for Se⁺ in Si, in PBEsol, 512 sites on a mesh changed the nearest Si's coupling by about 20%, and a weaker one by over a factor of two. Each PAW file was tested on a few small radicals or free ions, against all-electron X2C in PySCF in the same functional, with the coupling's operator by our own code. Each isotope below has VASP's error in a for the worst test with s-like spin, and for the worst with pure p or d spin, whose a comes from polarisation alone, where there was such a test. Those errors are percentages of the all-electron HSE06 value, and a positive one lies on the side away from zero. With p or d spin, much of r²SCAN's and PBEsol's difference from HSE06 in a is this error in the core's treatment, so b and the atoms' spins compare the functionals more fairly. The field gradients weren't tested in that way. Quadrupole couplings of B, Zn, Ga, Ge and In may be somewhat off. Searching 61 defects again, with three times the random moves, found a lower state at 7 of their 183 stable charges (4%).", "definitions": "Couplings are for H = S·A·I, with the state's whole spin S, and include the sign of the isotope's magnetic moment. The isotropic part a is the contact term. The axial part b is half of the dipolar principal value of largest size, so an axial tensor has a + 2b along its axis and a − b across it. At g = 2, 28.0 MHz splits a line by 1 mT. Vzz is the electric field gradient's principal value of largest size, and η is |Vxx − Vyy|/|Vzz|. In the methods other than HSE06, b and Vzz are from the principal values whose axes lie nearest to HSE06's. An atom's spin is the net spin, in electrons, of all the space that is nearer to it than to any other atom, so a vacancy's is shared among its neighbours. The parts by angular momentum are those within its PAW sphere, which misses much of a diffuse orbital and can take in some of a neighbour's. Places are in Å from the defect's middle. They and the axes are in the Cartesian frame of the primitive cell below. A small v is a vacancy.", "notes": ["In PBEsol a level is partly filled, or a filled one lies above an empty one, so there the state isn't a gapped ground state at this spin.", "A list of an atom's neighbours stops at twelve, so more can lie within its range of lengths.", "The energy changes little in HSE06 as the spin is shared otherwise among its atoms, so a real centre may share it otherwise, or show an average."], "structure_in_HSE06": {"in_words": "One Mg lies on a 4-fold site of C, with 12 C at 1.84 to 2.58 Å.", "atoms_as_element_x_y_z_spin": ["Mg 0.00 0.00 0.00 0.13", "C -1.06 1.07 1.06 0.13", "C 1.06 1.07 -1.06 0.13", "C -1.09 -1.05 -1.09 0.50", "C 1.09 -1.05 1.09 0.50"]}, "spin_on_all_atoms_by_element": {"HSE06": {"C": 1.87, "Mg": 0.13}, "DD-PBE0": {"C": 1.88, "Mg": 0.13}, "r²SCAN": {"C": 1.88, "Mg": 0.12}, "PBEsol": {"C": 1.87, "Mg": 0.13}}, "isotopes": {"²⁵Mg": {"I": "5/2", "γ/2π_MHz/T": -2.608, "Q_barn": 0.199, "natural_abundance_percent": 10.0, "tests_on_radicals": {"with s-like spin": {"all_electron_a_in_HSE06_MHz": -177, "VASP's_error_percent": {"HSE06": 0, "r²SCAN": -6, "PBEsol": 0}}, "VASP's_error_in_b_in_HSE06_percent": 1}}, "¹³C": {"I": "1/2", "γ/2π_MHz/T": 10.708, "natural_abundance_percent": 1.07, "tests_on_radicals": {"with s-like spin": {"all_electron_a_in_HSE06_MHz": 288, "VASP's_error_percent": {"HSE06": 1, "r²SCAN": 9, "PBEsol": 5}}, "with pure p spin": {"all_electron_a_in_HSE06_MHz": 83.2, "VASP's_error_percent": {"HSE06": 5, "r²SCAN": 40, "PBEsol": 19}}, "VASP's_error_in_b_in_HSE06_percent": 3}}}, "about_the_shells": "No symmetry was imposed on the runs. The approximate point group has those of the crystal's operations that keep the nearby atoms within 0.07 Å (0.2 Å in a flexible network, if its bonds match), and the main spins and their couplings within 15%, in HSE06 or on a mesh if one was run. Spins and tensors are averaged over it, since the supercell and its k-point often have less symmetry than the defect. Where they split like nuclei by more than that, the group found is too low. A shell is the nuclei of one element that lie about as far from the defect's middle and whose principal values match within about 5% of the largest, by symmetry or by chance. Its values are their mean, and its place, neighbours and axis are those of one of them. Only the defect's own atoms, those with the most spin and the most strongly coupled are given, and none that lies nearly as close to the defect's image in the next cell. The values are for one frozen structure, whose spin can be gathered on fewer atoms than ESR finds. A real centre that hops or tunnels between like distortions shows their average, and one on another of the host's sites may differ.", "approximate_point_group": "C2v", "shells": [{"nucleus": "²⁵Mg", "count": 1, "role": "the defect's own", "place_Å": "0.00 0.00 0.00", "from_the_nearest_atom_with_the_most_spin_Å": 1.87, "neighbours": "12 C at 1.84 to 2.58 Å", "spin_on_each_atom": {"HSE06": 0.127, "DD-PBE0": 0.127, "r²SCAN": 0.122, "PBEsol": 0.129}, "spin_in_its_sphere_in_HSE06": {"s": -0.008, "p": 0.079, "d": 0.038}, "isotropic_a_MHz": {"HSE06": 11.7, "DD-PBE0": 10.4, "r²SCAN": 7.88, "PBEsol": 4.3}, "axial_b_MHz": {"HSE06": 3.81, "DD-PBE0": 3.71, "r²SCAN": 3.54, "PBEsol": 2.42}, "principal_values_in_HSE06_MHz": [19.3, 7.91, 7.89], "axis_of_b_in_HSE06": "-0.71 0.00 0.71", "quadrupole_coupling_eQVzz/h_MHz": {"HSE06": -28.7, "DD-PBE0": -27.7, "r²SCAN": -26.3, "PBEsol": -18.6}, "η_in_HSE06": 0.13}, {"nucleus": "¹³C", "count": 2, "role": "the one with the most spin in HSE06", "place_Å": "1.09 -1.05 1.09", "neighbours": "3 C at 1.48 to 1.49 Å and 1 Mg at 1.87 Å", "spin_on_each_atom": {"HSE06": 0.498, "DD-PBE0": 0.475, "r²SCAN": 0.471, "PBEsol": 0.367}, "spin_in_its_sphere_in_HSE06": {"s": 0.021, "p": 0.334}, "isotropic_a_MHz": {"HSE06": 35.9, "DD-PBE0": 30.7, "r²SCAN": 46.2, "PBEsol": 16.2}, "core's_part_of_a_in_HSE06_MHz": -36.7, "axial_b_MHz": {"HSE06": 31.0, "DD-PBE0": 29.7, "r²SCAN": 30.3, "PBEsol": 22.8}, "principal_values_in_HSE06_MHz": [97.8, 5.16, 4.62], "axis_of_b_in_HSE06": "-0.58 0.58 -0.58"}, {"nucleus": "¹³C", "count": 2, "place_Å": "-1.06 1.07 1.06", "from_the_nearest_atom_with_the_most_spin_Å": 3.02, "neighbours": "3 C at 1.48 to 1.49 Å and 1 Mg at 1.84 Å", "spin_on_each_atom": {"HSE06": 0.127, "DD-PBE0": 0.132, "r²SCAN": 0.13, "PBEsol": 0.178}, "spin_in_its_sphere_in_HSE06": {"s": 0.006, "p": 0.085}, "isotropic_a_MHz": {"HSE06": 11.3, "DD-PBE0": 10.0, "r²SCAN": 11.3, "PBEsol": 10.3}, "core's_part_of_a_in_HSE06_MHz": -9.19, "axial_b_MHz": {"HSE06": 8.06, "DD-PBE0": 8.31, "r²SCAN": 8.37, "PBEsol": 10.8}, "principal_values_in_HSE06_MHz": [27.4, 3.4, 3.05], "axis_of_b_in_HSE06": "-0.53 0.67 0.53"}, {"nucleus": "¹³C", "count": 6, "place_Å": "-0.89 -2.67 -2.70", "from_the_nearest_atom_with_the_most_spin_Å": 2.29, "neighbours": "4 C at 1.52 to 1.55 Å", "spin_on_each_atom": {"HSE06": 0.043, "DD-PBE0": 0.042, "r²SCAN": 0.043, "PBEsol": 0.036}, "spin_in_its_sphere_in_HSE06": {"s": 0.005, "p": 0.028}, "isotropic_a_MHz": {"HSE06": 16.1, "DD-PBE0": 15.3, "r²SCAN": 17.1, "PBEsol": 12.0}, "core's_part_of_a_in_HSE06_MHz": -2.73, "axial_b_MHz": {"HSE06": 2.93, "DD-PBE0": 2.87, "r²SCAN": 2.97, "PBEsol": 2.4}, "principal_values_in_HSE06_MHz": [21.9, 13.2, 13.1], "axis_of_b_in_HSE06": "0.47 0.62 0.63"}, {"nucleus": "¹³C", "count": 6, "place_Å": "-0.01 -1.77 -1.81", "from_the_nearest_atom_with_the_most_spin_Å": 1.49, "neighbours": "4 C at 1.49 to 1.56 Å and 1 Mg at 2.53 Å", "spin_on_each_atom": {"HSE06": 0.005, "DD-PBE0": 0.007, "r²SCAN": 0.004, "PBEsol": 0.012}, "spin_in_its_sphere_in_HSE06": {"s": -0.003, "p": -0.004}, "isotropic_a_MHz": {"HSE06": -9.31, "DD-PBE0": -8.38, "r²SCAN": -8.13, "PBEsol": -5.6}, "core's_part_of_a_in_HSE06_MHz": 0.12, "axial_b_MHz": {"HSE06": 1.18, "DD-PBE0": 1.2, "r²SCAN": 1.25, "PBEsol": 1.13}, "principal_values_in_HSE06_MHz": [-11.0, -9.96, -6.96], "axis_of_b_in_HSE06": "0.09 0.69 0.72"}, {"nucleus": "¹³C", "count": 2, "place_Å": "-2.71 0.92 2.71", "from_the_nearest_atom_with_the_most_spin_Å": 4.58, "neighbours": "4 C at 1.52 to 1.55 Å", "spin_on_each_atom": {"HSE06": 0.01, "DD-PBE0": 0.011, "r²SCAN": 0.012, "PBEsol": 0.017}, "spin_in_its_sphere_in_HSE06": {"s": 0.001, "p": 0.007}, "isotropic_a_MHz": {"HSE06": 4.05, "DD-PBE0": 4.24, "r²SCAN": 4.94, "PBEsol": 5.76}, "core's_part_of_a_in_HSE06_MHz": -0.69, "axial_b_MHz": {"HSE06": 0.76, "DD-PBE0": 0.81, "r²SCAN": 0.86, "PBEsol": 1.15}, "principal_values_in_HSE06_MHz": [5.57, 3.33, 3.26], "axis_of_b_in_HSE06": "0.58 -0.57 -0.58"}, {"nucleus": "¹³C", "count": 4, "place_Å": "2.70 2.73 -0.89", "from_the_nearest_atom_with_the_most_spin_Å": 4.57, "neighbours": "4 C at 1.52 to 1.55 Å", "spin_on_each_atom": {"HSE06": 0.011, "DD-PBE0": 0.012, "r²SCAN": 0.013, "PBEsol": 0.018}, "spin_in_its_sphere_in_HSE06": {"s": 0.001, "p": 0.007}, "isotropic_a_MHz": {"HSE06": 3.75, "DD-PBE0": 3.89, "r²SCAN": 4.35, "PBEsol": 5.28}, "core's_part_of_a_in_HSE06_MHz": -0.75, "axial_b_MHz": {"HSE06": 0.86, "DD-PBE0": 0.91, "r²SCAN": 0.96, "PBEsol": 1.22}, "principal_values_in_HSE06_MHz": [5.47, 2.89, 2.89], "axis_of_b_in_HSE06": "0.62 0.68 -0.40"}, {"nucleus": "¹³C", "count": 2, "place_Å": "-0.89 -2.64 0.89", "from_the_nearest_atom_with_the_most_spin_Å": 2.55, "neighbours": "4 C at 1.54 to 1.55 Å", "spin_on_each_atom": {"HSE06": 0.013, "DD-PBE0": 0.012, "r²SCAN": 0.013, "PBEsol": 0.011}, "spin_in_its_sphere_in_HSE06": {"s": 0.002, "p": 0.009}, "isotropic_a_MHz": {"HSE06": 4.56, "DD-PBE0": 4.18, "r²SCAN": 4.69, "PBEsol": 3.48}, "core's_part_of_a_in_HSE06_MHz": -0.88, "axial_b_MHz": {"HSE06": -0.57, "DD-PBE0": -0.56, "r²SCAN": -0.56, "PBEsol": -0.45}, "principal_values_in_HSE06_MHz": [5.43, 4.83, 3.43], "axis_of_b_in_HSE06": "-0.66 0.34 0.66"}], "zero_field_splitting": {"about": "It's for H = D(Sz² − S(S+1)/3) + E(Sx² − Sy²), and has only the electrons' magnetic dipole interaction, in one spin-polarised determinant. That leaves out spin–orbit coupling, which matters beside heavier atoms, or where two spins share one atom or a diatomic. It isn't corrected for spin contamination, which can change it by tens of per cent. A D or an E under about 150 MHz can be wholly the supercell's, and where E is near D/3, D's sign means little. Unless symmetry makes it zero, a small E beside a large D is rough, and is given only as a bound. It missed its check against 8 measured centres in diamond, SiC and h-BN: HSE06's median error in D's size was 42%, with 6 too large, and PBEsol's was 23%.", "D_MHz": {"HSE06": -2532, "DD-PBE0": -2249, "r²SCAN": -2277, "PBEsol": -1103}, "size_of_E_MHz": {"HSE06": 684, "DD-PBE0": 629, "r²SCAN": 647, "PBEsol": 330}, "axis_in_HSE06": "0.71 0.00 0.71"}, "agreement_between_methods": {"about": "Each is against HSE06. The overlap is 1 − Σ|s − s′|/Σ(|s| + |s′|) over all atoms, and is 1 where their spins are the same. The counts and the mean are over the shells above that have a principal value of 5 MHz or more in HSE06, and the mean is of the changes' sizes, in the principal value whose axis lies nearest to that of HSE06's largest.", "DD-PBE0": {"overlap_of_the_atoms'_spins": 0.97, "shells_with_the_same_sign_of_a": "8 of 8", "same_strongest_shell": true, "mean_change_in_the_largest_principal_value_percent": 6}, "r²SCAN": {"overlap_of_the_atoms'_spins": 0.97, "shells_with_the_same_sign_of_a": "8 of 8", "same_strongest_shell": true, "mean_change_in_the_largest_principal_value_percent": 11}, "PBEsol": {"overlap_of_the_atoms'_spins": 0.85, "shells_with_the_same_sign_of_a": "8 of 8", "same_strongest_shell": true, "mean_change_in_the_largest_principal_value_percent": 34}}, "host_crystal": {"space_group": "Fd-3m", "primitive_cell_Å": ["0.0000 1.7799 -1.7799", "-1.7799 -1.7799 0.0000", "0.0000 1.7799 1.7799"], "supercell_matrix": [[-3, 0, 3], [-3, 0, -3], [-3, -6, -3]], "nearest_image_Å": 10.7}, "run_times": ["a rough start in PBEsol or PBEsol+U, an HSE06 relaxation, and the couplings in HSE06 and then in the three other methods, in VASP (216 atoms): 1,477 s on 16 vCPUs (Intel Xeon)."]}